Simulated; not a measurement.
{"material": "amorphous SiO₂/largely crystalline HfO₂ with an oxide layer of 50% Be and 50% Ga", "family": "dipole layers between amorphous silica and largely crystalline hafnia", "design": {"dopant": "Be", "codopant": "Ga", "share": 50}, "added_cations_1e14_per_cm2": {"Be": 3.63, "Ga": 3.63}, "method": "Learned potentials made this structure. NEP89 quenched the two films, and PET-MAD relaxed them, and then, with every mass set to 25 u, melted the middle of the stack at 5000 K, held it at 3200 K for 4.5 ps, cooled it to 1400 K in 9 ps and then to 100 K, and relaxed it. r²SCAN at 500 eV (PAW, Γ point, dipole correction) then relaxed it for up to 12 steps, towards 0.12 eV/Å. Atoms tagged 0 stayed where the potentials put them, and those tagged 2 moved as one body. The undoped stacks' and crystalline oxides' values were calculated beforehand in the DFT code, with the same PAW files. A threshold shift is the vacuum step of a blank, which is the same stack with a layer of HfO₂, less this stack's.", "check_against_measurements": "This method missed its check: for six elements, differences between mean shifts were 0.32 V off, where 0.25 was allowed and predicting no change gives 0.44. That supports a large change's direction, and not its size. The other quantities are unchecked. No measured shift was compared for Be. No measured shift was compared for Ga.", "limits": "There is no silicon channel, gate metal or fixed charge, and the layer was put at the interface by hand. The potentials have no explicit long-range electrostatics. PET-MAD's energies favour large dipoles more than r²SCAN's do, so it probably exaggerates differences between layers. The slab's free faces can set its gap. The melt's height is fixed by an assumed volume for each oxide, which the added thickness mostly repeats.", "note": "This is one small glass. Its step scatters from glass to glass by 0.6 to 1.2 V, depending on the layer, so only the mean of many is a prediction. A state's shares are as the DFT code divides it among the atoms, and another division would give other shares.", "zero_of_the_shifts": "The blank only adds HfO₂ to HfO₂, which should shift nothing, yet its vacuum step lies 0.26 ± 0.05 V from that of the stack with no layer, for an unknown cause. So the zero of these shifts is unsure by about that much, and those from the blank were mostly more negative than the measured ones.", "threshold_shift_of_all_cells_V": {"mean": 0.03, "standard_error": 0.076, "cells": 126, "mean_from_the_stack_with_no_layer": 0.293}, "r2SCAN": {"vacuum_step_hafnia_less_silica_eV": -3.297, "slab_gap_eV": 2.334, "highest_filled_state_shares": {"O": 0.94, "Si": 0.04, "Hf": 0.0, "Be": 0.02, "Ga": 0.0}, "lowest_empty_state_shares": {"O": 0.4, "Si": 0.0, "Hf": 0.58, "Be": 0.0, "Ga": 0.01}, "threshold_shift_V": 1.52, "largest_force_left_eV_per_angstrom": 0.07, "dopants": {"Be": {"effective_coordination_number": 2.9, "oxygen_bond_angstrom": 1.555, "share_of_its_oxygens_on_Si": 0.64, "share_of_its_oxygens_on_Hf": 0.27}, "Ga": {"effective_coordination_number": 4.48, "oxygen_bond_angstrom": 1.909, "share_of_its_oxygens_on_Si": 0.47, "share_of_its_oxygens_on_Hf": 0.63}}, "Si_O_Si_bridges": 40, "oxygens_on_one_Si": 16, "O_O_bonds": 0}, "structure_from_the_learned_potentials": {"cell_angstrom": [10.5, 10.5, 29.0], "elements": "O O Si O Si Si Si O O O O Si O O O O O O O Si O Si O Si O Si Si O O Si O Si O O O O O Si O O Si O Si Si O O Si O O O O Si Si O O O Si O Si O O O O O O O O Si O Si Si O O O O O Hf O O Hf Hf Hf O O Hf O O O O O Hf O O Hf Hf Hf Hf O O O O O Hf O Hf O O O Hf O O O O O O O Hf Hf Hf Hf Hf O Hf Hf O O O O O O Hf O O Hf O O O Hf O O Hf O O O Be Be O Ga O O O Be O O O O O Ga O Ga Be Ga", "tags": "101011100100100101101010100100100100001110111010000001001110011101100010112121111111211222211212121111211221211222221111112121111111211112211111111111111111111111", "positions_angstrom": [[3.835, 1.203, 10.217], [4.858, 1.587, 7.947], [4.918, 6.71, 9.866], [4.294, 5.002, 7.025], [1.124, 4.068, 11.767], [4.265, 4.084, 11.532], [1.621, 5.995, 14.061], [9.667, 4.363, 6.43], [8.791, 8.791, 8.573], [2.678, 3.67, 11.478], [9.619, 6.216, 8.093], [8.195, 3.984, 7.051], [4.331, 5.656, 10.972], [8.882, 0.385, 5.478], [7.023, 5.058, 6.694], [0.066, 4.196, 10.475], [2.601, 3.229, 6.214], [4.786, 3.865, 13.176], [8.576, 4.177, 13.764], [2.325, 1.642, 6.315], [1.523, 7.634, 14.098], [7.65, 1.052, 6.324], [1.452, 10.292, 14.472], [9.894, 7.629, 8.83], [5.891, 9.129, 13.104], [5.708, 5.776, 7.282], [1.197, 8.036, 6.554], [6.885, 6.93, 13.134], [0.794, 8.129, 8.151], [0.125, 5.529, 6.999], [5.732, 7.824, 10.748], [8.999, 10.402, 8.579], [2.305, 1.253, 7.918], [4.578, 3.669, 15.751], [0.942, 1.291, 5.572], [7.701, 0.554, 7.876], [5.988, 5.991, 8.87], [3.509, 1.893, 8.824], [8.444, 2.732, 11.033], [8.122, 8.674, 11.645], [4.321, 5.35, 15.62], [0.524, 9.231, 5.701], [6.622, 8.158, 12.019], [5.124, 2.778, 14.338], [0.059, 9.258, 12.554], [8.339, 3.732, 8.647], [1.571, 9.098, 13.401], [3.242, 3.494, 8.834], [4.696, 9.592, 7.39], [5.389, 7.23, 6.621], [7.774, 2.646, 6.272], [4.857, 0.524, 6.689], [4.173, 8.086, 7.298], [8.178, 5.299, 10.899], [3.883, 7.493, 8.792], [3.593, 0.827, 5.706], [8.905, 4.022, 10.197], [0.685, 5.168, 15.105], [9.61, 8.02, 11.843], [1.544, 5.079, 7.659], [6.196, 0.616, 5.791], [8.542, 0.823, 12.732], [5.32, 3.192, 10.778], [10.192, 7.566, 10.425], [0.556, 6.672, 5.933], [9.06, 0.394, 10.119], [3.166, 5.691, 14.558], [10.387, 0.167, 6.058], [2.803, 8.039, 6.438], [2.924, 4.26, 7.429], [8.055, 1.174, 11.183], [10.269, 0.291, 7.669], [4.9, 2.729, 20.225], [8.294, 1.099, 20.707], [5.908, 4.549, 21.698], [7.164, 6.59, 19.016], [1.633, 6.295, 22.675], [4.836, 6.307, 20.016], [4.522, 1.312, 14.109], [1.156, 6.573, 18.676], [6.358, 10.08, 17.34], [0.423, 0.582, 15.928], [3.893, 6.085, 17.042], [8.305, 8.033, 20.693], [9.318, 1.046, 22.452], [7.126, 2.726, 19.025], [1.245, 2.256, 16.884], [5.906, 1.048, 21.705], [8.104, 2.796, 22.799], [2.962, 8.047, 22.636], [6.796, 6.301, 21.08], [5.18, 8.31, 17.57], [1.128, 4.622, 18.107], [1.633, 9.792, 22.678], [3.828, 8.066, 20.755], [6.796, 2.797, 21.08], [1.593, 2.742, 18.861], [8.102, 6.29, 22.795], [7.512, 9.836, 19.048], [1.49, 7.19, 16.895], [0.378, 1.182, 19.55], [2.37, 6.203, 20.705], [9.32, 4.547, 22.44], [0.459, 3.042, 12.802], [8.114, 4.612, 18.428], [2.958, 1.044, 22.626], [10.381, 2.788, 21.736], [2.808, 8.122, 18.91], [6.796, 9.798, 21.083], [8.242, 4.6, 20.619], [9.633, 3.122, 18.358], [8.101, 9.792, 22.805], [10.38, 6.294, 21.739], [10.38, 9.792, 21.748], [5.905, 8.048, 21.706], [0.593, 4.542, 23.512], [3.846, 4.535, 20.775], [3.88, 0.964, 20.803], [5.097, 2.966, 18.078], [6.296, 8.007, 14.976], [10.494, 3.923, 16.433], [10.074, 10.324, 17.656], [9.318, 8.047, 22.448], [8.67, 8.0, 18.531], [2.96, 4.548, 22.624], [2.058, 9.949, 17.016], [2.878, 1.108, 19.043], [2.4, 9.766, 20.826], [4.312, 8.69, 15.103], [9.548, 6.887, 12.954], [3.148, 8.257, 16.792], [4.877, 9.769, 20.216], [0.593, 1.047, 23.522], [8.915, 1.252, 18.719], [9.866, 2.374, 15.148], [7.67, 8.186, 16.741], [3.45, 3.902, 18.739], [1.632, 2.793, 22.673], [0.592, 8.041, 23.52], [7.872, 1.05, 16.976], [1.35, 9.984, 18.91], [6.111, 4.71, 17.865], [9.568, 6.156, 18.329], [2.385, 2.937, 20.832], [5.266, 1.658, 10.642], [9.787, 3.112, 13.695], [5.737, 6.111, 15.363], [5.432, 6.484, 18.115], [8.445, 4.351, 16.406], [6.534, 10.085, 15.336], [1.346, 5.514, 12.551], [7.844, 3.802, 15.067], [9.335, 10.338, 14.831], [2.94, 9.392, 12.632], [6.515, 0.83, 11.001], [5.136, 1.09, 17.535], [6.757, 2.604, 14.803], [8.266, 5.608, 12.677], [0.138, 8.314, 19.199], [7.819, 0.934, 15.055], [9.531, 10.351, 13.301], [4.317, 10.04, 13.654]]}, "structure_after_r2SCAN": {"cell_angstrom": [10.5, 10.5, 29.0], "elements": "O O Si O Si Si Si O O O O Si O O O O O O O Si O Si O Si O Si Si O O Si O Si O O O O O Si O O Si O Si Si O O Si O O O O Si Si O O O Si O Si O O O O O O O O Si O Si Si O O O O O Hf O O Hf Hf Hf O O Hf O O O O O Hf O O Hf Hf Hf Hf O O O O O Hf O Hf O O O Hf O O O O O O O Hf Hf Hf Hf Hf O Hf Hf O O O O O O Hf O O Hf O O O Hf O O Hf O O O Be Be O Ga O O O Be O O O O O Ga O Ga Be Ga", "tags": "101011100100100101101010100100100100001110111010000001001110011101100010112121111111211222211212121111211221211222221111112121111111211112211111111111111111111111", "positions_angstrom": [[3.784, 1.235, 10.24], [4.858, 1.587, 7.947], [4.891, 6.716, 9.816], [4.294, 5.002, 7.025], [0.957, 4.156, 11.684], [4.096, 4.176, 11.475], [1.266, 6.178, 13.854], [9.667, 4.363, 6.43], [8.791, 8.791, 8.573], [2.513, 3.763, 11.438], [9.619, 6.216, 8.093], [8.195, 3.984, 7.051], [4.226, 5.727, 10.919], [8.882, 0.385, 5.478], [7.023, 5.058, 6.694], [-0.019, 4.231, 10.356], [2.601, 3.229, 6.214], [4.524, 4.09, 13.124], [8.274, 4.262, 13.568], [2.325, 1.642, 6.315], [1.319, 7.829, 13.931], [7.65, 1.052, 6.324], [1.196, 10.508, 14.22], [9.894, 7.629, 8.83], [5.629, 9.246, 12.887], [5.708, 5.776, 7.282], [1.197, 8.036, 6.554], [6.712, 7.076, 13.016], [0.794, 8.129, 8.151], [0.125, 5.529, 6.999], [5.693, 7.883, 10.604], [8.999, 10.402, 8.579], [2.305, 1.253, 7.918], [4.19, 3.816, 15.604], [0.942, 1.291, 5.572], [7.701, 0.554, 7.876], [5.988, 5.991, 8.87], [3.509, 1.893, 8.824], [8.36, 2.845, 11.049], [7.997, 8.81, 11.576], [3.934, 5.502, 15.394], [0.524, 9.231, 5.701], [6.484, 8.3, 11.889], [4.799, 2.917, 14.195], [-0.14, 9.39, 12.391], [8.339, 3.732, 8.647], [1.37, 9.285, 13.189], [3.242, 3.494, 8.834], [4.696, 9.592, 7.39], [5.389, 7.23, 6.621], [7.774, 2.646, 6.272], [4.857, 0.524, 6.689], [4.173, 8.086, 7.298], [8.131, 5.418, 10.796], [3.883, 7.493, 8.792], [3.593, 0.827, 5.706], [8.84, 4.104, 10.153], [0.279, 5.38, 14.871], [9.461, 8.103, 11.769], [1.544, 5.079, 7.659], [6.196, 0.616, 5.791], [8.381, 0.975, 12.686], [5.21, 3.255, 10.845], [10.134, 7.574, 10.429], [0.556, 6.672, 5.933], [9.027, 0.475, 10.105], [2.78, 5.783, 14.341], [10.387, 0.167, 6.058], [2.803, 8.039, 6.438], [2.924, 4.26, 7.429], [7.968, 1.279, 11.088], [10.269, 0.291, 7.669], [4.344, 2.948, 19.943], [7.737, 1.295, 20.421], [5.346, 4.762, 21.396], [6.646, 6.811, 18.748], [1.072, 6.509, 22.373], [4.28, 6.521, 19.739], [4.155, 1.485, 13.906], [0.631, 6.761, 18.384], [5.853, 10.306, 17.008], [0.082, 0.688, 15.681], [3.434, 6.28, 16.777], [7.754, 8.256, 20.407], [8.757, 1.26, 22.151], [6.604, 2.913, 18.742], [0.769, 2.446, 16.594], [5.345, 1.262, 21.404], [7.543, 3.01, 22.498], [2.401, 8.26, 22.335], [6.234, 6.515, 20.778], [4.669, 8.537, 17.397], [0.578, 4.819, 17.759], [1.072, 10.006, 22.377], [3.284, 8.29, 20.455], [6.235, 3.011, 20.779], [1.02, 2.945, 18.568], [7.541, 6.504, 22.494], [6.965, 10.034, 18.756], [0.998, 7.393, 16.629], [-0.14, 1.368, 19.31], [1.792, 6.395, 20.403], [8.759, 4.76, 22.138], [0.233, 3.191, 12.75], [7.622, 4.806, 18.143], [2.397, 1.258, 22.324], [9.82, 3.002, 21.435], [2.281, 8.319, 18.63], [6.235, 10.012, 20.782], [7.695, 4.807, 20.33], [9.146, 3.305, 18.1], [7.54, 10.006, 22.504], [9.819, 6.508, 21.438], [9.819, 10.006, 21.446], [5.344, 8.262, 21.405], [0.032, 4.755, 23.211], [3.282, 4.747, 20.466], [3.321, 1.192, 20.503], [4.559, 3.18, 17.788], [5.987, 8.14, 14.752], [10.027, 4.079, 16.087], [9.623, 10.527, 17.408], [8.757, 8.26, 22.147], [8.169, 8.217, 18.276], [2.399, 4.762, 22.323], [1.608, 10.114, 16.764], [2.343, 1.325, 18.743], [1.854, 9.978, 20.542], [3.991, 8.896, 14.906], [9.361, 7.025, 12.934], [2.694, 8.421, 16.502], [4.314, 9.993, 19.939], [0.032, 1.26, 23.22], [8.413, 1.442, 18.447], [9.321, 2.396, 14.898], [7.186, 8.342, 16.476], [2.894, 4.114, 18.452], [1.071, 3.007, 22.371], [0.03, 8.255, 23.218], [7.417, 1.21, 16.719], [0.845, 10.168, 18.64], [5.606, 4.915, 17.668], [9.042, 6.363, 18.108], [1.82, 3.149, 20.538], [5.187, 1.736, 10.645], [9.38, 3.098, 13.374], [5.337, 6.278, 15.162], [4.938, 6.709, 17.852], [7.986, 4.533, 16.145], [6.197, 10.282, 15.038], [1.082, 5.667, 12.346], [7.456, 3.912, 14.813], [9.046, 10.283, 14.688], [2.726, 9.547, 12.403], [6.448, 0.902, 10.889], [4.647, 1.306, 17.244], [6.402, 2.74, 14.612], [8.092, 5.754, 12.561], [-0.376, 8.504, 18.943], [7.598, 1.071, 14.797], [9.291, 10.368, 13.176], [4.081, 10.21, 13.437]]}, "run_times": ["melt and quench of 2 cells with the learned potential PET-MAD, 64 runs (162 atoms): 2,162 to 5,181 s each on 4 vCPUs (AMD EPYC, Intel Xeon).", "r²SCAN relaxation, 127 runs (162 atoms): 99 to 544 s each on 16 vCPUs (AMD EPYC, Intel Xeon).", "HSE06 single point, 4 runs (162 atoms): 390 to 727 s each on 16 vCPUs (AMD EPYC, Intel Xeon)."]}